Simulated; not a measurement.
{"formula": "Si", "crystal": "Si", "space_group": "Fd-3m", "property": "how much a point defect lowers the lattice thermal conductivity", "of": {"defect": "N on Si's site", "site": "8a (0.125, 0.125, 0.125)", "charge": 1, "unpaired_electrons": 0, "guest's_distance_from_that_site_in_r²SCAN_Å": 0.0, "masses_amu": {"N": 14.0, "Si": 28.1}, "1e20_per_cm3_as_percent_of_the_atoms": 0.2}, "series": ["Defects on Si's site in Si, at a charge of +1, as scatterers of heat", "N on Si's site in Si, at each charge, as a scatterer of heat", "N on Si's site in different crystals, at a charge of +1, as a scatterer of heat"], "method": {"programs": "VASP 6.6.1 for the forces, phono3py 4.13 for three-phonon scattering and the Boltzmann equation, FourPhonon 1.3 for four-phonon scattering, and our own scripts for the sum over the three lowest branches, isotope scattering (by Tamura's formula), relaxations, force constants and T-matrix", "steps": ["The defect's spin and starting structure were taken from a separate search of ours in VASP, among several structures.", "It was relaxed in r²SCAN in supercells of 64 and 216 sites, and from r²SCAN's structure in HSE06 and in PBEsol in 64, each at that method's own lattice constants, in a uniform background charge. Since one k-point can distort a defect in the small supercell, r²SCAN relaxed it there with 4 symmetric ones, and the force that one alone then leaves was taken out of the other two methods' relaxations. Its distances and stretching constants are given for the large supercell in r²SCAN, and for the small one in the other two.", "In each of those, force constants were calculated for the guest and its first neighbours, and for any far-moved or spin-bearing atoms and their neighbours, by moves of ±0.02 Å, with symmetry used for equivalent atoms. In r²SCAN's small supercell that was done for the nearest 17 atoms, out to about the second neighbours, and every method takes the outer ones' part from there. HSE06 and PBEsol take the change from the small supercell to the large one from r²SCAN. Further out, to about 11 Å, the change in the force constants comes from the defect's strain and the pure crystal's third-order constants.", "Each phonon's rate of scattering is the T-matrix's, which holds to all orders for one defect in an endless crystal (after Mingo and others, 2010). It's averaged over the defect's orientations, multiplied by the concentration, and added to the phonon's other rates. A rate that is given for a frequency is a weighted mean over the phonons within about 12% of it, each scaled to it as the fourth power (or within about 20% and as the square, for the pure crystal's). So near a sharp resonance it can be far from the rate at that very frequency. Mass and bonds interfere, so their separate parts don't add up to the whole. A resonance here is a frequency at which one scattering channel's phase shift rises through an odd multiple of π/2, where that channel scatters as strongly as it can. It may be sharp or very broad, and is counted only if the shift goes on by at least 0.1π before it falls back. The shifts are found with the crystal's spectrum smoothed over about 0.2% of its highest frequency, so a resonance that needs a sharper feature of that spectrum, such as a flat band's edge, isn't counted. In 200 tests on coarser grids of frequencies and wavevectors, 96% gave the same result within 3%. In the others the lowest resonance moved by up to 60%, or was found on only one grid.", "The pure crystal was relaxed in each method, at 0 K and with no thermal expansion. HSE06's was relaxed in r²SCAN with the hybrid's change in the forces and stress added, as found in a supercell of 64 atoms.", "Its harmonic force constants come from moving each atom by ±0.02 Å, in r²SCAN in a supercell of 216 atoms. HSE06's and PBEsol's are those, plus the method's own difference from r²SCAN in 64 atoms. Each supercell has one k-point, away from Γ, and a cutoff of 420 eV.", "Its third- and fourth-order constants were fitted to the forces in small, randomly shaken supercells, in r²SCAN and in PBEsol. HSE06 has no fit of its own. It takes r²SCAN's, with the third order multiplied by 1.02, the ratio of the two methods' cubic forces in one shaken supercell.", "The conductivity is the lattice's alone, with three-phonon, four-phonon and natural isotope scattering, and is a mean over directions unless one is named. Relaxation times were summed over a mesh of 29,791 wavevectors, except in the three lowest branches, which our own script summed over 6,000 distinct ones that crowd towards Γ. There the three- and four-phonon rates are interpolated, with the three-phonon ones near Γ calculated on meshes two and four times as fine. For longer waves than were calculated, both are taken to fall as the square of the frequency. What the full solution of the Boltzmann equation adds to the relaxation times' result was taken from a mesh of 9,261 wavevectors, and the tunnelling between branches was added."], "known_error": "This method missed our pass mark against measurements at 300 K. For 11 impurities that give few free carriers, r²SCAN's added thermal resistivity is typically off by a factor of 1.6, either way, where the mark was 1.5. The worst three are off by 2.5 to 3, and the conductivity itself typically by 22%. Of 21 pairs of their samples that differ clearly, 15 are in the right order. A twelfth impurity gave no result. It's much worse for dopants that give free carriers. For five in Si, 3C-SiC and GaN, the measured added resistivity is typically four times r²SCAN's, and can be far more, probably because the carriers' own scattering is left out. So these values aren't those of a crystal with that many free carriers. The change in the force constants is cut off beyond the nearest atoms, in every method alike. Against r²SCAN's own forces for a frozen sound wave, on ten dopants, that put the bonds' part of the scattering off by about 10% in the middle of the acoustic band, and by a typical factor of 1.5 (2.7 at worst) at the lowest frequencies tested, either way. Against published calculations of 12 defects, r²SCAN's added resistivity is within 40% for nine. For three shallow dopants it's about two to four times smaller than theirs, which we haven't explained."}, "results": {"r²SCAN": {"mean_conductivity_at_300_K_without_free_carriers_W_per_m_K": {"pure": 159, "1e17 per cm³": 159, "1e18 per cm³": 158, "1e19 per cm³": 151, "1e20 per cm³": 117, "1e21 per cm³": 66.2}, "defects_per_cm3_that_lower_it_by": {"a tenth": 2.3e+19, "half": 5.3e+20}, "with_1e20_defects_per_cm3": {"fall_at_300_K_percent": 26, "added_thermal_resistivity_at_300_K_m_K_per_kW": 2.3, "conductivity_at_300_K_with_part_of_the_scattering_W_per_m_K": {"the change of mass alone": 143, "the change of the bonds alone": 119}, "other_conductivities_W_per_m_K": {"at 200 K": {"pure": 285, "with_defects": 195}, "at 400 K": {"pure": 110, "with_defects": 85.5}, "at 600 K": {"pure": 67.1, "with_defects": 55.8}, "with boundaries that limit free paths to 20 nm, at 300 K": {"pure": 17.9, "with_defects": 14.5}, "with boundaries that limit free paths to 100 nm, at 300 K": {"pure": 46.2, "with_defects": 31.8}, "with boundaries that limit free paths to 1000 nm, at 300 K": {"pure": 95.0, "with_defects": 61.8}}, "below_which_half_of_the_heat_is_carried_by_relaxation_times_at_300_K": {"frequency_THz": {"pure": 3.1}, "free_path_nm": {"pure": 370}}, "mean_scattering_rates_of_phonons_at_300_K_per_ns": {"1 THz": {"by_the_defects": 0.015, "by_their_mass_alone": 0.0065, "by_their_bonds_alone": 0.008, "in_the_pure_crystal": 0.95}, "1.5 THz": {"by_the_defects": 0.083, "by_their_mass_alone": 0.034, "by_their_bonds_alone": 0.048, "in_the_pure_crystal": 2.5}, "2 THz": {"by_the_defects": 0.31, "by_their_mass_alone": 0.11, "by_their_bonds_alone": 0.19, "in_the_pure_crystal": 5.5}, "3 THz": {"by_the_defects": 3.2, "by_their_mass_alone": 0.75, "by_their_bonds_alone": 2.4, "in_the_pure_crystal": 14}, "4 THz": {"by_the_defects": 29, "by_their_mass_alone": 4.6, "by_their_bonds_alone": 25, "in_the_pure_crystal": 41}, "6 THz": {"by_the_defects": 73, "by_their_mass_alone": 17, "by_their_bonds_alone": 68, "in_the_pure_crystal": 53}}}, "lowest_resonance": "none up to 8 THz, below which over 90% of the pure crystal's heat is carried", "the_guest's_neighbours": [{"to": "4 Si", "stretching_constant_eV_per_Å2": 1.6}], "Si's_neighbours_in_the_pure_crystal": [{"to": "4 Si", "distance_Å": 2.36, "stretching_constant_eV_per_Å2": 7.8}], "principal_stiffnesses_against_moving_that_atom_alone_eV_per_Å2": {"N": [9.2, 9.2, 9.2], "Si in the pure crystal": [13.8, 13.8, 13.8]}}, "HSE06": {"mean_conductivity_at_300_K_without_free_carriers_W_per_m_K": {"pure": 167, "1e17 per cm³": 167, "1e18 per cm³": 166, "1e19 per cm³": 159, "1e20 per cm³": 122, "1e21 per cm³": 69.1}, "defects_per_cm3_that_lower_it_by": {"a tenth": 2.2e+19, "half": 5.2e+20}, "with_1e20_defects_per_cm3": {"fall_at_300_K_percent": 27, "added_thermal_resistivity_at_300_K_m_K_per_kW": 2.2, "conductivity_at_300_K_with_part_of_the_scattering_W_per_m_K": {"the change of mass alone": 152, "the change of the bonds alone": 126}, "other_conductivities_W_per_m_K": {"at 200 K": {"pure": 302, "with_defects": 205}, "at 400 K": {"pure": 116, "with_defects": 89.6}, "at 600 K": {"pure": 70.9, "with_defects": 58.7}, "with boundaries that limit free paths to 20 nm, at 300 K": {"pure": 18.1, "with_defects": 14.5}, "with boundaries that limit free paths to 100 nm, at 300 K": {"pure": 46.6, "with_defects": 31.5}, "with boundaries that limit free paths to 1000 nm, at 300 K": {"pure": 97.0, "with_defects": 62.0}}, "below_which_half_of_the_heat_is_carried_by_relaxation_times_at_300_K": {"frequency_THz": {"pure": 3.0}, "free_path_nm": {"pure": 440}}, "mean_scattering_rates_of_phonons_at_300_K_per_ns": {"1 THz": {"by_the_defects": 0.016, "by_their_mass_alone": 0.0064, "by_their_bonds_alone": 0.0094, "in_the_pure_crystal": 0.88}, "1.5 THz": {"by_the_defects": 0.091, "by_their_mass_alone": 0.033, "by_their_bonds_alone": 0.057, "in_the_pure_crystal": 2.3}, "2 THz": {"by_the_defects": 0.34, "by_their_mass_alone": 0.11, "by_their_bonds_alone": 0.23, "in_the_pure_crystal": 5.0}, "3 THz": {"by_the_defects": 3.6, "by_their_mass_alone": 0.75, "by_their_bonds_alone": 2.8, "in_the_pure_crystal": 13}, "4 THz": {"by_the_defects": 32, "by_their_mass_alone": 4.6, "by_their_bonds_alone": 28, "in_the_pure_crystal": 39}, "6 THz": {"by_the_defects": 83, "by_their_mass_alone": 17, "by_their_bonds_alone": 74, "in_the_pure_crystal": 56}}}, "lowest_resonance": "none up to 7.9 THz, below which over 90% of the pure crystal's heat is carried", "the_guest's_neighbours": [{"to": "4 Si"}], "Si's_neighbours_in_the_pure_crystal": [{"to": "4 Si", "distance_Å": 2.35, "stretching_constant_eV_per_Å2": 8.1}], "principal_stiffnesses_against_moving_that_atom_alone_eV_per_Å2": {"N": [10.3, 10.3, 10.3], "Si in the pure crystal": [14.3, 14.3, 14.3]}}, "PBEsol": {"mean_conductivity_at_300_K_without_free_carriers_W_per_m_K": {"pure": 127, "1e17 per cm³": 127, "1e18 per cm³": 127, "1e19 per cm³": 122, "1e20 per cm³": 96.6, "1e21 per cm³": 56.7}, "defects_per_cm3_that_lower_it_by": {"a tenth": 2.6e+19, "half": 6.6e+20}, "with_1e20_defects_per_cm3": {"fall_at_300_K_percent": 24, "added_thermal_resistivity_at_300_K_m_K_per_kW": 2.5, "conductivity_at_300_K_with_part_of_the_scattering_W_per_m_K": {"the change of mass alone": 118, "the change of the bonds alone": 99.6}, "other_conductivities_W_per_m_K": {"at 200 K": {"pure": 231, "with_defects": 162}, "at 400 K": {"pure": 87.3, "with_defects": 69.8}, "at 600 K": {"pure": 52.9, "with_defects": 45.2}, "with boundaries that limit free paths to 20 nm, at 300 K": {"pure": 15.3, "with_defects": 12.3}, "with boundaries that limit free paths to 100 nm, at 300 K": {"pure": 36.2, "with_defects": 25.3}, "with boundaries that limit free paths to 1000 nm, at 300 K": {"pure": 73.1, "with_defects": 49.3}}, "below_which_half_of_the_heat_is_carried_by_relaxation_times_at_300_K": {"frequency_THz": {"pure": 2.6}, "free_path_nm": {"pure": 540}}, "mean_scattering_rates_of_phonons_at_300_K_per_ns": {"1 THz": {"by_the_defects": 0.021, "by_their_mass_alone": 0.008, "by_their_bonds_alone": 0.013, "in_the_pure_crystal": 1.1}, "1.5 THz": {"by_the_defects": 0.13, "by_their_mass_alone": 0.042, "by_their_bonds_alone": 0.078, "in_the_pure_crystal": 2.8}, "2 THz": {"by_the_defects": 0.5, "by_their_mass_alone": 0.14, "by_their_bonds_alone": 0.33, "in_the_pure_crystal": 6.3}, "3 THz": {"by_the_defects": 10, "by_their_mass_alone": 1.4, "by_their_bonds_alone": 8.5, "in_the_pure_crystal": 21}, "4 THz": {"by_the_defects": 64, "by_their_mass_alone": 7.8, "by_their_bonds_alone": 60, "in_the_pure_crystal": 66}, "6 THz": {"by_the_defects": 99, "by_their_mass_alone": 22, "by_their_bonds_alone": 94, "in_the_pure_crystal": 84}}}, "lowest_resonance": "none up to 7 THz, below which over 90% of the pure crystal's heat is carried", "the_guest's_neighbours": [{"to": "4 Si", "stretching_constant_eV_per_Å2": 2.0}], "Si's_neighbours_in_the_pure_crystal": [{"to": "4 Si", "distance_Å": 2.35, "stretching_constant_eV_per_Å2": 7.7}], "principal_stiffnesses_against_moving_that_atom_alone_eV_per_Å2": {"N": [9.2, 9.2, 9.2], "Si in the pure crystal": [13.1, 13.1, 13.1]}}}, "structure": {"host": {"cell_in_Å": {"r²SCAN": {"a": 5.44}, "HSE06": {"a": 5.432}, "PBEsol": {"a": 5.436}}, "sites_in_r²SCAN": [["Si", "8a", 0.125, 0.125, 0.125]], "origin_choice": 2, "starting_structure": "a measured one from the Crystallography Open Database"}, "the_guest's_place_in_r²SCAN_as_fractions_of_the_cell": [0.125, 0.125, 0.125], "nearby_atoms_in_r²SCAN_in_Å_from_the_guest_with_x_along_a_and_y_in_the_plane_of_a_and_b": [["N", 0.0, 0.0, 0.0], ["Si", 1.17, -1.17, 1.17], ["Si", 1.17, 1.17, -1.17], ["Si", -1.17, 1.17, 1.17], ["Si", -1.17, -1.17, -1.17], ["Si", 0.02, 2.65, 2.65], ["Si", 0.03, -2.65, -2.65], ["Si", -2.65, -2.65, 0.03], ["Si", -2.65, -0.02, 2.65], ["Si", 2.65, 2.65, 0.03], ["Si", 2.65, -0.03, -2.65], ["Si", -0.03, 2.65, -2.65], ["Si", -2.65, 0.03, -2.65], ["Si", -2.65, 2.65, -0.02], ["Si", -0.03, -2.65, 2.65], ["Si", 2.65, -2.65, -0.03], ["Si", 2.65, 0.03, 2.65]]}, "notes": {"on all the methods": ["These values are for this defect alone, spread at random, with no clusters or precipitates. The higher concentrations may be far more than the crystal can dissolve.", "A charged defect comes with free carriers or with other defects that balance its charge, and their own scattering is left out, as is any heat that carriers conduct. For a shallow dopant, the free carriers can scatter more than the dopant does.", "Spin–orbit coupling is left out.", "In r²SCAN, the added resistivity at 1e20 per cm³ changes by 1.8% without the finest mesh of wavevectors, by relaxation times, and by 11% if the second neighbours' own force constants come from the strain alone.", "The pure crystal's own force constants and scattering rates were calculated once beforehand, in 83 core-hours, which the runs below leave out.", "VASP prints its BRMIX warning once in a charged cell's first, rough run, since that starts from neutral atoms' density. That one is harmless."]}, "run_times": ["r²SCAN relaxation in VASP, 2 runs (64 to 216 atoms): 392 to 1,103 s each on 32 vCPUs (AMD EPYC, Intel Xeon).", "r²SCAN relaxation in VASP (64 atoms): 50 s on 16 vCPUs (AMD EPYC).", "r²SCAN force constants in VASP (64 atoms): 568 s on 16 vCPUs (AMD EPYC).", "the change in the force constants, and the supercell's stability, 4 runs: 2 s each on 4 vCPUs (AMD EPYC, Intel Xeon).", "r²SCAN force constants in VASP, 2 runs (216 atoms): 930 to 989 s each on 32 vCPUs (Intel Xeon).", "the T-matrix, and the Boltzmann equation in phono3py, 3 runs: 277 to 447 s each on 16 vCPUs (AMD EPYC, Intel Xeon).", "the scattering's phase shifts, for any resonances, 3 runs: 96 to 102 s each on 16 vCPUs (Intel Xeon).", "HSE06 relaxation in VASP (64 atoms): 337 s on 16 vCPUs (AMD EPYC).", "HSE06 force constants in VASP (64 atoms): 1,127 s on 16 vCPUs (AMD EPYC).", "PBEsol relaxation in VASP (64 atoms): 68 s on 16 vCPUs (AMD EPYC).", "PBEsol force constants in VASP (64 atoms): 149 s on 16 vCPUs (AMD EPYC)."]}